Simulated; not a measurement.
{"formula": "Pd6Sb2Se", "space_group": "P-62m", "property": "optical response and colour of a metal", "method": {"name": "r²SCAN", "program": "dft", "known_error": "In our tests on 21 metals, its reflectance near 633 nm missed the measured one by 4 percentage points in the median, but by 19 to 28 in copper, TiN and AuAl₂, and in an earlier test by 38 in VN."}, "notes": ["The spectrum is that of independent particles, without local fields or spin–orbit coupling. The free electrons' damping isn't calculated, but taken as 0.1 eV. The transitions between bands are smeared by 0.1 eV, and their lifetimes, which would smooth peaks and dips, are left out.", "A reflectance is a flat surface's at normal incidence, and the colour is that of its mirror reflection in daylight. They and ε are means over polarisations. The film is free-standing and has that mean ε, and the sunlight is AM1.5G. The sphere is far smaller than the wavelength, and a value for a range is a mean over photon energy. The dip is the lowest clear local minimum from 390 to 750 nm, and its place is only rough.", "The lowest plasmon is taken as the first energy at which ε₁ rises through zero with an ε₂ under 2, or under 5 if that zero is sharp. The strongest peak of energy loss can lie far higher. Over 8 eV ε₁ often grazes zero, so the plasmon can be many eV wide, and another zero could have counted. Its energy hasn't been tested against measurement."], "structure": {"cell": {"a": 7.348, "c": 3.272}, "sites": [["Pd", "3f", 0.2856, 0, 0], ["Pd", "3g", 0.6201, 0, 0.5], ["Sb", "2c", "1/3", "2/3", 0], ["Se", "1b", 0, 0, 0.5]], "relaxed_in": "r²SCAN", "starting_structure": "a calculated one from the Alexandria database"}, "values": {"unscreened_plasma_energy_of_free_electrons_eV": 4.36, "polarisation_of_plasmon_and_onset": "none, as they are those of the mean ε", "lowest_plasmon_eV": 13.77, "interband_onset_eV": null, "reflectance_percent": {"450 nm": 42, "550 nm": 56, "633 nm": 55, "650 nm": 55}, "permittivity_at_633_nm": {"ε1": -3.2, "ε2": 17}, "dip_in_reflectance": {"wavelength_nm": 420, "reflectance_percent": 39}, "interband_ε2": {"0.5 eV": 94, "0.75 eV": 47, "1 eV": 31, "1.25 eV": 20, "1.5 eV": 19, "2 eV": 17, "3 eV": 10, "5 eV": 7.4}, "plasmonic_quality_−ε1/ε2_at_633_nm": 0.19, "colour_CIELAB": {"L*": 79, "a*": -4, "b*": 12, "C*": 12}, "sunlight_absorbed_by_an_opaque_piece_percent": 39, "daylight_through_a_10_nm_film_percent": 30, "width_of_hyperbolic_range_eV": 0.0, "absorption_of_a_small_sphere_in_water_um2_per_um3": {"400 to 700 nm": 21, "700 to 1350 nm": 6.1}, "mean_interband_ε2_from_800_to_2500_nm": 37}, "ground_state": {"method": "r²SCAN", "program": "dft", "energy_above_hull_meV_per_atom": 116, "magnetic_order": "none"}, "notes_on_the_results": {"notes": ["The free electrons' plasma energy is 4.36 eV (4.4 across c and 4.3 along c). The mean ε₁ first rises through zero at 2.76 eV, but with an ε₂ of 9.2 that is too damped to count as a plasmon. The lowest zero that is sharp, or has little loss, is the plasmon at 13.77 eV.", "Up to 8 eV, the mean ε₂ of the transitions between bands has a local peak of 12 at 3.4 eV. It is already over 1 at 0.3 eV, the lowest energy that is looked at, so no onset is given. A clear window, in which it stays under 1 just above the plasmon, is looked for only where the plasmon lies under 5 eV.", "At 633 nm, depending on the polarisation, it reflects 54% across c and 58% along c, a contrast of 5 points by the unrounded values.", "Between 0.5 and 5 eV, a small sphere of it in water absorbs with its most prominent peak at 2.69 eV, where its cross-section for each volume is 30 μm² per μm³ and ε is −2.9 + 7.3i for the polarisation that absorbs most. By 5 eV that cross-section has risen further, to 51. The sphere's plasmon needs ε₁ near −3.5 and a small ε₂.", "From 3.88 eV to 4.79 eV, ε₁ is negative for one polarisation and positive for another, and that is the widest of several such stretches. But to count as hyperbolic it has to be larger in size than ε₂ in both, and no such range is 0.05 eV wide. Within that stretch it comes nearest at 4.16 eV, where ε is −1.8 + 7.8i across c and 1.2 + 6.6i along c."]}, "run_times": {"this_property": ["r²SCAN single point with independent-particle optics (9 atoms, 468 k-points, 155 bands, k·p interpolation between the k-points): 2.9 min on 4 vCPUs (Intel Xeon)."]}}